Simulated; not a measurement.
{"formula": "C12H10Cl2N2O4Pd", "space_group": "P-1", "property": "relaxed structure and formation energy", "method": {"name": "r²SCAN+rVV10", "program": "dft", "known_error": "On molecular and organic crystals with hydrogen in our tests, none with a Hubbard U, it put 14 formation energies 0.1 eV per atom below their measured enthalpies, and made volumes 5% too small, on average. Its competing phases and elements may have used any of our builds. Put on one zero, their energies agreed within 0.13 meV per atom in nine of ten, but about one magnetic run in fifty ended in another state."}, "notes": ["The hull is built from a list of measured and predicted phases of these elements, in the same method. Most of those were relaxed by a learned potential and then loosely by DFT, which in a few left the potential's cell as it was.", "In our tests the cohesive energies of 22 transition metals missed by 0.4 eV per atom on average, and a compound carries its elements' errors in proportion.", "The formation energy leaves out zero-point energy, which matters with so much hydrogen.", "The cohesive energy is relative to free atoms, and not to free molecules.", "An organic compound can lie far above the hull and still keep, since its bonds change only over high barriers.", "The groups are judged by their atoms' distances, and leave out bonds to metals.", "A label such as H1 counts that element's sites, in the structure's order.", "The formation energy is relative to N₂ molecules, H₂ molecules, fcc Pd (ferromagnetic in r²SCAN+rVV10, unlike the real metal; the moments lower that metal by about 10 meV per Pd atom), graphite, O₂ molecules and Cl₂ molecules.", "Our list of phases has no other structure of this formula, so none was compared."], "caution": "Some of these results are doubtful; see the notes after them.", "structure": {"cell": {"a": 3.773, "b": 7.52, "c": 12.157, "alpha": 75.25, "beta": 91.82, "gamma": 80.61}, "sites": [["N", "2i", 0.0292, 0.9025, 0.8602], ["H", "2i", -0.0193, 0.5035, 0.7919], ["H", "2i", 0.1405, 0.339, 0.0535], ["H", "2i", 0.185, 0.1402, 0.7622], ["H", "2i", 0.3208, 1.0033, 0.5974], ["H", "2i", 0.3495, 0.4056, 0.5602], ["Pd", "1a", 0, 0, 0], ["C", "2i", 0.0368, 0.27, 0.1321], ["C", "2i", 0.0292, 0.6446, 0.7807], ["C", "2i", 0.1426, 1.0008, 0.7632], ["C", "2i", 0.1687, 0.7404, 0.6831], ["C", "2i", 0.2162, 0.9237, 0.6727], ["C", "2i", 0.2925, 0.6431, 0.5958], ["O", "2i", 0.2237, 0.4733, 0.6144], ["O", "2i", 0.4579, 0.7163, 0.5154], ["Cl", "2i", 0.3806, 0.7313, 0.1023]], "relaxed_in": "r²SCAN+rVV10", "before_relaxation": {"source": "a measured one from the Crystallography Open Database", "space_group": "P-1", "cell": {"a": 3.955, "b": 7.483, "c": 12.546, "alpha": 75.62, "beta": 88.9, "gamma": 80.31}, "sites": [["N", "2i", 0.052, 0.8974, 0.8649], ["H", "2i", 0.0232, 0.5202, 0.7932], ["H", "2i", 0.0974, 0.3326, 0.067], ["H", "2i", 0.2246, 0.111, 0.7694], ["H", "2i", 0.3477, 0.9715, 0.6315], ["H", "2i", 0.3493, 0.4064, 0.5669], ["Pd", "1a", 0, 0, 0], ["C", "2i", 0.0143, 0.2747, 0.1299], ["C", "2i", 0.0549, 0.6413, 0.7849], ["C", "2i", 0.1792, 0.9926, 0.7718], ["C", "2i", 0.2006, 0.7342, 0.6908], ["C", "2i", 0.2547, 0.9154, 0.6839], ["C", "2i", 0.3133, 0.6391, 0.6026], ["O", "2i", 0.247, 0.4734, 0.6156], ["O", "2i", 0.4703, 0.7188, 0.5228], ["Cl", "2i", 0.3662, 0.7392, 0.0965]]}}, "values": {"formation_energy_eV_per_atom": -0.373, "energy_above_hull_meV_per_atom": 204, "cohesive_energy_eV_per_atom": 5.02, "band_gap_eV": 1.56, "gap_is_direct": false, "least_direct_gap_eV": 1.64, "density_g_per_cm3": 2.14, "volume_Å3_per_atom": 10.58, "magnetic_order": "none", "covalent_groups_of_non_metals_per_formula_unit": {"C6H5NO2": 2}, "dimensions_of_bonding": 0, "is_polar": false, "nearest_neighbours_Å": {"H–O": 1.01, "H–C": 1.08, "C–O": 1.23, "N–C": 1.34, "C–C": 1.38, "N–Pd": 2.01, "Pd–Cl": 2.31}, "neighbours": {"N": "2 C at 1.34 and 1.35 Å (120° apart) and 1 Pd at 2.01 Å", "H1, H2, H3 and H4": "1 C at 1.08 Å", "H5": "1 O at 1.01 Å, facing 1 O at 1.57 Å (O–H···O 175°)", "Pd": "2 N at 2.01 Å (180° apart) and 2 Cl at 2.31 Å [PdN₂Cl₂ square]", "C1 and C3": "1 H at 1.08 Å, 1 N at 1.34 to 1.35 Å and 1 C at 1.38 Å (N–C–C 121 to 122°)", "C2 and C5": "1 H at 1.08 Å and 2 C at 1.38 to 1.39 Å (C–C–C 119°)", "C4": "3 C (2 at 1.39 and 1 at 1.48 Å)", "C6": "2 O at 1.23 and 1.31 Å (124° apart) and 1 C at 1.48 Å", "O1": "1 H at 1.01 Å and 1 C at 1.31 Å", "O2": "1 C at 1.23 Å", "Cl": "1 Pd at 2.31 Å"}, "shortest_distances_of_other_pairs_Å": {"Pd–Pd": 3.77}, "lowest_mixture_of_other_formulas": [{"formula": "NH4Cl", "space_group": "P-43m", "share_of_atoms": 0.387, "formation_energy_eV_per_atom": -0.706, "structure_is_from": "the Materials Project"}, {"formula": "C", "share_of_atoms": 0.339}, {"formula": "CO2", "space_group": "Pa-3", "share_of_atoms": 0.145, "formation_energy_eV_per_atom": -1.384, "structure_is_from": "the Materials Project"}, {"formula": "H2O", "space_group": "R-3", "share_of_atoms": 0.097, "formation_energy_eV_per_atom": -1.067, "structure_is_from": "the Materials Project"}, {"formula": "Pd", "share_of_atoms": 0.032}], "energy_above_that_mixture_meV_per_atom": 204}, "measured": ["The calculation began from the structure of COD 4318552 (Inorganic Chemistry, 2002, doi:10.1021/ic020239b).", "Measured: volume 11.43 Å³/atom (295 K, diffraction)."], "notes_on_the_results": {"notes": ["DFT reaches this structure both by itself and after a learned potential has taken the relaxation's first steps. No distortion of lower symmetry was looked for, except any that an order of spins or orbitals brings, so the crystal may be unstable against one.", "Its volume ends 7% smaller than in the measured structure from which it began. The calculation leaves out thermal and zero-point expansion.", "The strongest bonds, judged by their lengths, form separate PdC₁₂O₄N₂H₁₀Cl₂ groups, and the shortest contact between those is H–O at 1.57 Å. Between atoms other than H it is O–O at 2.58 Å.", "No moments survive from a start with parallel spins.", "The band gap is indirect, from the zone-boundary point k = (0.5, 0.5, 0.5) to a point near k = (0.14, −0.04, 0.34). The least direct gap lies at a point near k = (0.51, 0.22, 0.39). Here k is in the reciprocal axes of the conventional cell.", "In our tests on crystals of molecules, so narrow a gap in r²SCAN+rVV10 was typically 25 to 40% narrower than HSE06's."]}, "run_times": {"relaxation_and_ground_state": ["The learned potential PET-MAD, first guess at the structure, which DFT may not use (31 atoms): 18 s on 4 vCPUs (Intel Xeon).", "r²SCAN+rVV10 single point, 2 runs (31 atoms, 30 k-points, spin-polarised): 10 to 12 s each on 16 vCPUs (AMD EPYC).", "r²SCAN+rVV10 relaxation, 5 runs (31 atoms): from 8 s (30 k-points, 2 steps) to 30 s (30 k-points, 17 steps) on 16 vCPUs (AMD EPYC), summing to 89 s.", "r²SCAN+rVV10 single point with band energies, 2 runs (31 atoms, 30 k-points): 14 s (bands at 67 k-points) and 18 s (bands at 141 k-points) on 16 vCPUs (AMD EPYC).", "Together these used 39 vCPU-minutes."]}}